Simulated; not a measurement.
{"formula": "CaMgTe2", "space_group": "R-3m", "property": "dielectric response", "method": {"name": "r²SCAN perturbation theory for the field, and r²SCAN+rVV10 finite displacements for the vibrations, at 0 K", "program": "dft", "known_error": "In our tests against measurements, in r²SCAN, electronic permittivities of main-group and closed-shell compounds were typically 4% too high (65 crystals), and static ones under 20 were 4% off (85, mostly measured at room temperature)."}, "notes": ["The indices and the reflectance, at normal incidence, hold well below the gap and above the vibrations, and the polarisability is by Clausius and Mossotti's relation. A single permittivity is a mean over directions, and the single index and the reflectance follow from the mean electronic permittivity. The principal indices are listed lowest first, and the birefringence is their spread.", "Tensors have x along a and y in the plane of a and b, and a Born tensor is that of the atom at its site's listed position, with a row for each direction of the field.", "The listed frequencies are harmonic, at Γ and transverse, with each degenerate set given once. Stability away from Γ wasn't calculated.", "The values leave out spin–orbit coupling.", "The remaining notes are on the crystal's structure and ground state.", "The gap in r²SCAN+rVV10 is typically 20 to 30% too narrow, by our tests.", "With spin–orbit coupling a gap in r²SCAN+rVV10 is usually too narrow, so it needn't be nearer the real one than the gap without."], "structure": {"cell": {"a": 4.335, "c": 21.322}, "sites": [["Ca", "3a", 0, 0, 0], ["Mg", "3b", 0, 0, 0.5], ["Te", "6c", 0, 0, 0.2436]], "relaxed_in": "r²SCAN+rVV10", "starting_structure": "a calculated one from the Alexandria database"}, "values": {"static_permittivity": 14.9, "electronic_permittivity": 6.6, "ionic_permittivity": 8.35, "refractive_index": 2.57, "principal_refractive_indices": [2.566, 2.566, 2.576], "birefringence": 0.009, "reflectance_below_the_gap": 0.193, "electronic_polarisability_Å3_per_formula_unit": 18.0, "static_permittivity_tensor": [[15.0, 0, 0], [0, 15.0, 0], [0, 0, 14.9]], "electronic_permittivity_tensor": [[6.59, 0, 0], [0, 6.59, 0], [0, 0, 6.63]], "born_charges_e": [{"site": "Ca", "mean": 2.42, "tensor": [[2.32, 0, 0], [0, 2.32, 0], [0, 0, 2.63]]}, {"site": "Mg", "mean": 2.55, "tensor": [[2.63, 0, 0], [0, 2.63, 0], [0, 0, 2.38]]}, {"site": "Te", "mean": -2.49, "tensor": [[-2.48, 0, 0], [0, -2.48, 0], [0, 0, -2.5]]}], "infrared_active_frequencies_cm-1": [147, 160, 162, 250], "permittivity_that_each_adds": [0.05, 2.73, 5.53, 0.03], "other_optical_frequencies_cm-1": [83, 124], "highest_polar_longitudinal_frequency_cm-1": 258}, "ground_state": {"method": "r²SCAN+rVV10", "program": "dft", "energy_above_hull_meV_per_atom": 34, "magnetic_order": "none"}, "notes_on_the_results": {"notes": ["Of the 8.35 that the ions add to the mean permittivity, 5.53 comes from the vibration at 162 cm⁻¹ (kinetic energy 47% Mg, 33% Ca and 19% Te) and 2.73 from that at 160 cm⁻¹ (48% Ca, 31% Mg and 20% Te). The polar vibrations' mean frequency, weighted by what each adds and taken over inverse squares, is 161 cm⁻¹.", "The lowest optical vibration's kinetic energy is 100% Te, and the highest one's 61% Mg and 39% Ca.", "The structure's symmetry forbids piezoelectricity."]}, "run_times": {"this_property": ["r²SCAN+rVV10 finite-difference Γ-point phonons with their ground state (4 atoms, 108 k-points): 28 s on 4 vCPUs (AMD EPYC).", "r²SCAN DFPT permittivity and Born charges with their ground state (4 atoms, 108 k-points, 256-point k-mesh for the density and further k-points of its own for the field's response): 75 s on 4 vCPUs (Intel Xeon).", "Together these used 6.9 vCPU-minutes."]}}